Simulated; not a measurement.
{"formula": "PbHg2Cl6", "space_group": "P-1", "property": "relaxed structure and formation energy", "method": {"name": "r²SCAN+rVV10", "program": "dft", "known_error": "On layered crystals in our tests, it missed measured formation enthalpies by 0.08 eV per atom and volumes by 1.9% on average. Its competing phases and elements may have used any of our builds. Put on one zero, their energies agreed within 0.13 meV per atom in nine of ten, but about one magnetic run in fifty ended in another state."}, "notes": ["The values with spin–orbit coupling rest on a further run, with no atom moved. All the others leave it out. In our tests on four compounds of Pb, formation energies lay 0.12 eV per atom below measured enthalpies on average without the coupling, and 0.03 below with it.", "The hull is built from a list of measured and predicted phases of these elements, in the same method. Most of those were relaxed by a learned potential and then loosely by DFT, which in a few left the potential's cell as it was.", "Without spin–orbit coupling, which lowers free atoms of Tl, Pb, Bi and Po, the cohesive energy is too high.", "A label such as Cl1 counts that element's sites, in the structure's order.", "The formation energy is relative to fcc Pb, solid Hg and Cl₂ molecules.", "Our list of phases has no other structure of this formula, so none was compared.", "Without spin–orbit coupling, the gap in r²SCAN+rVV10 of a halide of Tl or Pb is typically about 10% too narrow."], "structure": {"cell": {"a": 4.076, "b": 6.591, "c": 9.797, "alpha": 75.34, "beta": 94.68, "gamma": 84.52}, "sites": [["Pb", "1a", 0, 0, 0], ["Hg", "2i", 0.3465, 0.3857, 0.3391], ["Cl", "2i", 0.0843, 0.4354, 0.8397], ["Cl", "2i", 0.2098, 0.7541, 0.4828], ["Cl", "2i", 0.5228, 0.0824, 0.1828]], "relaxed_in": "r²SCAN+rVV10", "before_relaxation": {"source": "a calculated one from the Alexandria database", "space_group": "P-1", "cell": {"a": 4.249, "b": 7.117, "c": 10.052, "alpha": 78.05, "beta": 88.56, "gamma": 82.67}, "sites": [["Pb", "1a", 0, 0, 0], ["Hg", "2i", 0.3673, 0.4133, 0.3235], ["Cl", "2i", 0.0205, 0.4032, 0.8348], ["Cl", "2i", 0.2361, 0.7355, 0.515], ["Cl", "2i", 0.4671, 0.1061, 0.164]]}}, "values": {"formation_energy_eV_per_atom": -1.001, "energy_above_hull_meV_per_atom": 50, "cohesive_energy_eV_per_atom": 2.39, "band_gap_eV": 2.83, "gap_is_direct": false, "least_direct_gap_eV": 3.09, "density_g_per_cm3": 5.41, "volume_Å3_per_atom": 27.99, "magnetic_order": "none", "formation_energy_with_spin_orbit_eV_per_atom": -0.962, "band_gap_with_spin_orbit_eV": 2.74, "least_direct_gap_with_spin_orbit_eV": 3.01, "dimensions_of_bonding": 2, "is_polar": false, "nearest_neighbours_Å": {"Hg–Cl": 2.35, "Pb–Cl": 2.85}, "neighbours": {"Pb": "6 Cl (4 at 2.85 and 2 at 2.97 Å) [PbCl₆ octahedron, angles 79 to 101°]", "Hg": "6 Cl (2 at 2.35 to 2.37 and 4 at 2.88 to 3.16 Å, the nearest two 174° apart)", "Cl1": "2 Hg at 2.37 and 3.16 Å and 1 Pb at 2.97 Å", "Cl2": "3 Hg (1 at 2.35, 1 at 3.04 and 1 at 3.13 Å)", "Cl3": "2 Pb at 2.85 Å and 1 Hg at 2.88 Å"}, "shortest_distances_of_other_pairs_Å": {"Hg–Hg": 3.99}, "lowest_mixture_of_other_formulas": [{"formula": "HgCl2", "space_group": "Pnma", "share_of_atoms": 0.667, "formation_energy_eV_per_atom": -0.845, "structure_is_from": "the Materials Project"}, {"formula": "PbCl2", "space_group": "Pnma", "share_of_atoms": 0.333, "formation_energy_eV_per_atom": -1.464, "structure_is_from": "the Materials Project"}], "energy_above_that_mixture_meV_per_atom": 50}, "notes_on_the_results": {"notes": ["DFT reaches this structure both by itself and after a learned potential has taken the relaxation's first steps. No distortion of lower symmetry was looked for, except any that an order of spins or orbitals brings, so the crystal may be unstable against one.", "Through its 6 Cl, Pb shares edges with 2 Pb, and corners with 8 Hg. Through its 6 Cl, Hg shares edges with 4 Hg, and corners with 4 Pb.", "The strongest bonds, judged by their lengths, form layers, and the shortest contact between those is Hg–Cl at 3.13 Å.", "No moments survive from a start with parallel spins.", "The band gap is indirect, from the zone-boundary point k = (0.5, 0, 0) to the zone-boundary point k = (0, 0, 0.5). The least direct gap lies at a point near k = (0.14, 0.19, −0.17). Here k is in the reciprocal axes of the conventional cell."]}, "run_times": {"relaxation_and_ground_state": ["The learned potential PET-MAD, first guess at the structure, which DFT may not use (9 atoms): 14 s on 4 vCPUs (AMD EPYC).", "r²SCAN+rVV10 single point, 3 runs (9 atoms): from 10 s (30 k-points) to 22 s (36 k-points, spin-polarised) on 4 vCPUs (Intel Xeon), summing to 51 s.", "r²SCAN+rVV10 relaxation, 5 runs (9 atoms): from 6 s (30 k-points, 5 steps) to 17 s (36 k-points, 12 steps) on 16 vCPUs (Intel Xeon), summing to 59 s.", "r²SCAN+rVV10 single point with band energies, 2 runs (9 atoms, 36 k-points): 6 s (bands at 44 k-points) and 8 s (bands at 153 k-points) on 16 vCPUs (Intel Xeon).", "r²SCAN+rVV10 single point with band energies, 2 runs (9 atoms, 36 k-points, bands at 15 k-points): 12 to 16 s each on 4 vCPUs (Intel Xeon).", "r²SCAN+rVV10+SOC single point with band energies (9 atoms, 30 k-points, bands at 14 k-points): 13 s on 16 vCPUs (Intel Xeon).", "Together these used 29 vCPU-minutes."]}}